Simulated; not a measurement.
{"formula": "NaMnBr5", "space_group": "P-1", "property": "orbital make-up of the electronic states", "method": {"name": "r²SCAN+U+rVV10 (U = 1.7 eV on Mn), with Löwdin's projections of the states", "program": "our DFT code", "known_error": "In our tests on eleven compounds of Cr to Ni, VASP's U, which acts on other orbitals than our DFT code's, gave the d states 1 to 9 points more of the valence edge, in one made the lowest empty state another band's, and moved the d states' centre up by up to 0.4 eV and the anion's p down by up to 0.6 in the five where those were compared, while another choice of orbitals often changes a share by 10 to 60% of itself."}, "notes": ["Our DFT code projects the states on free atoms' orbitals, made orthogonal by Löwdin's method, and our own script averages over energy, so counts and shares are approximate.", "A shell's centre is the mean energy of the middle 80% of its filled states, over all its element's atoms, and its marks are the means around their 10% and 90% points. Its count includes its share of the bonds, so a formally empty shell has one too.", "Energies are from the valence-band top, and states are counted down to −12 eV, or −17 for Br 4p. A shell may have gaps between its marks, so its centre is a mean and needn't be a level. Weight in a distant band can pull a mark far out, and the centre too.", "The U lowers the filled states of the shell that it acts on and raises the empty ones, so these figures depend on its size.", "The shares of the highest filled and the lowest empty state are means over any states that are degenerate with them. Those within 0.3 eV can differ, since a flatter band nearby can outweigh that state.", "The rest of the states lies in shells that aren't named, such as most elements' outer s, or in no orbital, as between the atoms. Most metals' empty p shells aren't projected on, so their neighbours' counts and shares take in part of that weight.", "These states are calculated without spin–orbit coupling, which would split Br 4p.", "The remaining notes are on the crystal's structure and ground state.", "In our tests on five chlorides and bromides, the gap in r²SCAN with a U was up to 1.5 eV too narrow.", "r²SCAN+U+rVV10 can choose the wrong magnetic order, or give one to a crystal that really has none."], "caution": "The crystal's structure or ground state is in some doubt; see the notes after the results.", "structure": {"cell": {"a": 6.538, "b": 7.263, "c": 9.379, "alpha": 109.4, "beta": 92.1, "gamma": 111.17}, "sites": [["Na", "2i", 0.4019, 0.6469, 0.2177], ["Mn", "1a", 0, 0, 0], ["Mn", "1b", 0, 0, 0.5], ["Br", "2i", 0.0476, 0.6924, 0.8155], ["Br", "2i", 0.0839, 0.873, 0.2077], ["Br", "2i", 0.2746, 0.3591, 0.5608], ["Br", "2i", 0.2997, 0.889, 0.569], ["Br", "2i", 0.4029, 0.2239, 0.0343]], "relaxed_in": "r²SCAN+U+rVV10 (U = 1.7 eV on Mn)", "starting_structure": "a calculated one from the Alexandria database"}, "values": {"filled_shells": {"Mn 3d": {"electrons_per_atom": 5.2, "centre_eV": -4.06, "lower_mark_eV": -4.7, "upper_mark_eV": -1.9}, "Br 4p": {"electrons_per_atom": 5.4, "centre_eV": -1.89, "lower_mark_eV": -3.9, "upper_mark_eV": -0.5}}, "shares_within_0.3_eV_of_the_valence_band_top_percent": {"Br 4p": 96, "Mn 3d": 3, "the rest": 1}, "shares_within_0.3_eV_of_the_conduction_band_bottom_percent": {"Br 4p": 82, "Mn 3d": 16, "the rest": 2}, "shares_of_the_highest_filled_state_percent": {"Br 4p": 93, "Mn 3d": 6, "the rest": 1}, "shares_of_the_lowest_empty_state_percent": {"Br 4p": 79, "Mn 3d": 19, "the rest": 2}, "other_spins_edge_below_the_valence_band_top_eV": 0.05, "other_spins_edge_above_the_conduction_band_bottom_eV": 2.65, "top_and_bottom_have_opposite_spins": false}, "ground_state": {"method": "r²SCAN+U+rVV10", "program": "our DFT code", "energy_above_hull_meV_per_atom": 133, "magnetic_order": "ferromagnetic"}, "notes_on_the_results": {"notes": ["The remaining notes are on the crystal's structure and ground state.", "The crystal's relaxation began in space group C2/c with 14 atoms in the primitive cell, and didn't keep that symmetry.", "The electrons with a U may settle in several states, and this is the lowest that a search found in this cell."]}, "run_times": {"this_property": ["Our DFT code, r²SCAN+U+rVV10 single point with density of states (28 atoms, 60 k-points, 315-point k-mesh for the density of states, spin-polarised): 5.8 min on 16 vCPUs (Intel Xeon)."]}}